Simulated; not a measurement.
{"formula": "MgRh2CuB", "space_group": "P4/mmm", "property": "plasma frequency and Fermi velocity", "method": {"name": "r²SCAN", "program": "The DFT code and BoltzTraP2 26.3.1", "known_error": "In our tests on 28 metals, its plasma frequencies missed the measured ones by 13% in the median and were mostly too high, most of all in the magnets Fe and FeSn, at 1.7 and 2.6 times the measured."}, "notes": ["BoltzTraP2 interpolated the bands from 1836 irreducible k-points. The sums over the Fermi surface are at 300 K, without spin–orbit coupling. The plasma frequency is Drude's, unscreened. All electrons are taken to have one mean free path λ, which isn't calculated. Correlations that make electrons heavier are left out."], "structure": {"cell": {"a": 4.084, "c": 3.897}, "sites": [["Mg", "1a", 0, 0, 0], ["Rh", "2e", 0, 0.5, 0.5], ["Cu", "1c", 0.5, 0.5, 0], ["B", "1d", 0.5, 0.5, 0.5]], "relaxed_in": "r²SCAN", "starting_structure": "a calculated one from the Alexandria database"}, "values": {"plasma_frequency_eV": 2.29, "rms_fermi_velocity_1e5_m_per_s": 5.55, "resistivity_times_mean_free_path_1e-16_ohm_m2": 55.1, "lowest_plasma_frequency_eV": 2.17, "highest_plasma_frequency_eV": 2.35, "resistivity_times_mean_free_path_along_best_axis_1e-16_ohm_m2": 55.0, "resistivity_times_mean_free_path_along_worst_axis_1e-16_ohm_m2": 55.2}, "ground_state": {"method": "r²SCAN", "program": "dft", "energy_above_hull_meV_per_atom": 93, "magnetic_order": "none"}, "notes_on_the_results": {"notes": ["The plasma frequency is 2.35 eV in the ab plane and 2.17 along c, with a root mean square of 2.29. On their own k-mesh, these sums have 0.085 states per eV and atom at the Fermi level.", "The resistivity times λ is 55.0 × 10⁻¹⁶ Ω m² in the ab plane and 55.2 along c, with a harmonic mean of 55.1."]}, "run_times": {"this_property": ["r²SCAN single point with band energies, 5 runs (5 atoms, 640 k-points): from 8 s (bands at 115 k-points) to 28 s (bands at 320 k-points) on 4 vCPUs, summing to 77 s.", "r²SCAN single point with band energies, 2 runs (5 atoms, 640 k-points): 6 s (bands at 693 k-points) and 10 s (bands at 1,836 k-points) on 16 vCPUs.", "BoltzTraP2, band interpolation and Boltzmann transport, 4 runs (5 atoms, 4 bands): from 5 s (115 irreducible k-points) to 25 s (1,836 irreducible k-points) on 4 vCPUs (Intel Xeon), summing to 42 s.", "Together these used 12 vCPU-minutes."]}}